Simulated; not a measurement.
{"series": "H that leaves one passivated site, to end in a nearby bond (at H147, a dangling bond on Si, backed by two O and one Si) in a stack of SiO₂ on Si(111), by the charge", "what_changes": "the charge", "about": "These values are gathered from the members' own records, and the series may have further members that aren't given here. A pair of members is compared in the methods that have both. The methods disagree on it if two put it in opposite orders, each by more than any stated margin, and it's otherwise too close to tell if one is within that margin. Signs are counted likewise. A percentage is null where the mean size is within the margin. Agreement between methods doesn't show that they're right.", "quantities": [{"quantity": "the reverse barrier, in eV", "methods_and_checks": [{"for": ["no added charge"], "about": "Plane-wave PAW DFT, with waves that fade out about a cutoff of 510 eV and end at 561, the one k-point (¼, ¼, ¼) and 0.01 eV of Gaussian smearing. A learned potential proposed each route, and r²SCAN and HSE06 each relaxed its ends and its elastic band, unless a member's note says otherwise. The other hybrids are single points on HSE06's path, and the other functionals on r²SCAN's. Each member has its own lowest route, so the partner atoms can differ, as well as what the series changes. A route has a start and an end. Each is this route's own local minimum, with the reactants or the products side by side, and their lowest form can lie well under it. Against 10 measured activation energies of H₂'s reaction with dangling bonds and of the H's loss, with zero-point terms, HSE06 was 0.35 eV off on average (16% of their size). That missed our marks, but beat predicting no change between like cases. The others' mean misses were: HISS 0.36 eV (17%), r²SCAN 0.39 eV (18%). At the Si and Ge of a channel, its barriers counted from H₂ in the gas were on average 0.33 eV too low (21%), and its energies to free an H atom 0.48 eV too high (18%). Some of the measured barriers count from H₂ dissolved in the oxide, which could move that first error by 0.1 eV (6%) either way. Those are all in Si, SiGe, SiC or SiO₂, and no other material's, passivant's or step's energy was checked."}, {"for": ["+1"], "about": "Plane-wave PAW DFT, with waves that fade out about a cutoff of 510 eV and end at 561, the one k-point (¼, ¼, ¼) and 0.01 eV of Gaussian smearing. A learned potential proposed each route, and r²SCAN and HSE06 each relaxed its ends and its elastic band, unless a member's note says otherwise. The other hybrids are single points on HSE06's path, and the other functionals on r²SCAN's. Each member has its own lowest route, so the partner atoms can differ, as well as what the series changes. A route has a start and an end. Each is this route's own local minimum, with the reactants or the products side by side, and their lowest form can lie well under it. Against 10 measured activation energies of H₂'s reaction with dangling bonds and of the H's loss, with zero-point terms, HSE06 was 0.35 eV off on average (16% of their size). That missed our marks, but beat predicting no change between like cases. The others' mean misses were: HISS 0.36 eV (17%), r²SCAN 0.39 eV (18%). At the Si and Ge of a channel, its barriers counted from H₂ in the gas were on average 0.33 eV too low (21%), and its energies to free an H atom 0.48 eV too high (18%). Some of the measured barriers count from H₂ dissolved in the oxide, which could move that first error by 0.1 eV (6%) either way. Those are all in Si, SiGe, SiC or SiO₂, and no other material's, passivant's or step's energy was checked. For SiO₂ on Si(111), the HSE06 barrier for holes from Si into amorphous SiO₂, as a mean over its interfaces, is 0.90 eV (20%) under the median of 4 laboratories' measurements. For SiO₂ on Si(111), the HSE06 barrier for electrons from the valence edge of Si into amorphous SiO₂, as a mean over its interfaces, is 0.34 eV (8%) under the median of 2 laboratories' measurements."}], "members": [{"member": "no added charge", "note": "It breaks Si124–Si135 and Si146–H274. It forms Si124–H274 and Si135–H274. In HSE06 and r²SCAN the end lies under 0.03 eV below the top, and so is hardly a minimum. In r²SCAN another route's end, with the products placed otherwise, lies 0.05 eV under this one's, so the barrier from there is that much higher.", "HSE06": 0.03, "HISS": 0.07, "r²SCAN": 0.02, "RPBE": 0.0}, {"member": "+1", "note": "It breaks Si126–Si135 and Si146–H274. It forms Si126–H274 and Si135–H274.", "HSE06": 0.47, "HISS": 0.61, "r²SCAN": 0.43}], "agreement": {"margin": 0.05, "all methods": {"on_each_member's_sign": {"agree": 1, "disagree": 0, "too_close_to_tell": 1}, "on_each_pair's_order": {"agree": 1, "disagree": 0}}, "HISS against HSE06": {"on_each_member's_sign": {"agree": 1, "disagree": 0, "too_close_to_tell": 1}, "on_each_pair's_order": {"agree": 1, "disagree": 0}, "mean_difference": 0.09, "mean_absolute_difference_as_percent_of_the_mean_size": 36.0, "mean_absolute_difference_in_changes_between_members_as_percent_of_their_mean_size": 22.7}, "r²SCAN against HSE06": {"on_each_member's_sign": {"agree": 1, "disagree": 0, "too_close_to_tell": 1}, "on_each_pair's_order": {"agree": 1, "disagree": 0}, "mean_difference": -0.025, "mean_absolute_difference_as_percent_of_the_mean_size": 10.0, "mean_absolute_difference_in_changes_between_members_as_percent_of_their_mean_size": 6.8}}}, {"quantity": "the top's height over the separated reactants, with the site neutral, any molecule in the gas and any carrier at the band edge of Si, in eV", "methods_and_checks": [{"for": ["no added charge"], "about": "Plane-wave PAW DFT, with waves that fade out about a cutoff of 510 eV and end at 561, the one k-point (¼, ¼, ¼) and 0.01 eV of Gaussian smearing. A learned potential proposed each route, and r²SCAN and HSE06 each relaxed its ends and its elastic band, unless a member's note says otherwise. The other hybrids are single points on HSE06's path, and the other functionals on r²SCAN's. Each member has its own lowest route, so the partner atoms can differ, as well as what the series changes. A route has a start and an end. Each is this route's own local minimum, with the reactants or the products side by side, and their lowest form can lie well under it. Against 10 measured activation energies of H₂'s reaction with dangling bonds and of the H's loss, with zero-point terms, HSE06 was 0.35 eV off on average (16% of their size). That missed our marks, but beat predicting no change between like cases. The others' mean misses were: HISS 0.36 eV (17%), r²SCAN 0.39 eV (18%). At the Si and Ge of a channel, its barriers counted from H₂ in the gas were on average 0.33 eV too low (21%), and its energies to free an H atom 0.48 eV too high (18%). Some of the measured barriers count from H₂ dissolved in the oxide, which could move that first error by 0.1 eV (6%) either way. Those are all in Si, SiGe, SiC or SiO₂, and no other material's, passivant's or step's energy was checked."}, {"for": ["+1"], "about": "Plane-wave PAW DFT, with waves that fade out about a cutoff of 510 eV and end at 561, the one k-point (¼, ¼, ¼) and 0.01 eV of Gaussian smearing. A learned potential proposed each route, and r²SCAN and HSE06 each relaxed its ends and its elastic band, unless a member's note says otherwise. The other hybrids are single points on HSE06's path, and the other functionals on r²SCAN's. Each member has its own lowest route, so the partner atoms can differ, as well as what the series changes. A route has a start and an end. Each is this route's own local minimum, with the reactants or the products side by side, and their lowest form can lie well under it. Against 10 measured activation energies of H₂'s reaction with dangling bonds and of the H's loss, with zero-point terms, HSE06 was 0.35 eV off on average (16% of their size). That missed our marks, but beat predicting no change between like cases. The others' mean misses were: HISS 0.36 eV (17%), r²SCAN 0.39 eV (18%). At the Si and Ge of a channel, its barriers counted from H₂ in the gas were on average 0.33 eV too low (21%), and its energies to free an H atom 0.48 eV too high (18%). Some of the measured barriers count from H₂ dissolved in the oxide, which could move that first error by 0.1 eV (6%) either way. Those are all in Si, SiGe, SiC or SiO₂, and no other material's, passivant's or step's energy was checked. For SiO₂ on Si(111), the HSE06 barrier for holes from Si into amorphous SiO₂, as a mean over its interfaces, is 0.90 eV (20%) under the median of 4 laboratories' measurements. For SiO₂ on Si(111), the HSE06 barrier for electrons from the valence edge of Si into amorphous SiO₂, as a mean over its interfaces, is 0.34 eV (8%) under the median of 2 laboratories' measurements."}], "members": [{"member": "no added charge", "note": "It breaks Si124–Si135 and Si146–H274. It forms Si124–H274 and Si135–H274. In HSE06 and r²SCAN the end lies under 0.03 eV below the top, and so is hardly a minimum. In r²SCAN another route's end, with the products placed otherwise, lies 0.05 eV under this one's, so the barrier from there is that much higher.", "HSE06": 3.44, "HISS": 3.72, "r²SCAN": 3.33, "RPBE": 3.19}, {"member": "+1", "note": "It breaks Si126–Si135 and Si146–H274. It forms Si126–H274 and Si135–H274.", "HSE06": 2.85, "HISS": 2.91, "r²SCAN": 2.96}], "agreement": {"margin": 0.05, "all methods": {"on_each_member's_sign": {"agree": 2, "disagree": 0}, "on_each_pair's_order": {"agree": 1, "disagree": 0}}, "HISS against HSE06": {"on_each_member's_sign": {"agree": 2, "disagree": 0}, "on_each_pair's_order": {"agree": 1, "disagree": 0}, "mean_difference": 0.17, "mean_absolute_difference_as_percent_of_the_mean_size": 5.4, "mean_absolute_difference_in_changes_between_members_as_percent_of_their_mean_size": 37.3}, "r²SCAN against HSE06": {"on_each_member's_sign": {"agree": 2, "disagree": 0}, "on_each_pair's_order": {"agree": 1, "disagree": 0}, "mean_difference": 0.0, "mean_absolute_difference_as_percent_of_the_mean_size": 3.5, "mean_absolute_difference_in_changes_between_members_as_percent_of_their_mean_size": 37.3}}}]}